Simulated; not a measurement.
{"material": "amorphous Si₀.₉Zr₀.₁O₂ on monolayer WS₂", "family": "amorphous insulators on monolayer channels", "design": {"channel": "WS2", "host": "Si", "guest": "Zr", "share": 0.1, "nitrogen": 0}, "what": "band alignment of amorphous Si₀.₉Zr₀.₁O₂ and monolayer WS₂, as the mean of 16 stacks", "method": "A stack is periodic, with one perfect trigonal prismatic sheet of 12 formula units between the two faces of a film of the insulator. The film was melted and quenched alone by the learned potential PET-MAD, with every mass set to 25 u, and four hydrogens on each face, which extra anions balance (two H₂O in an oxide). Restraints kept it within 21 Å, the anions apart, and each hydrogen on an anion near its face. That potential, with D3's dispersion, laid the sheet on the film and set the stack's height. Then r²SCAN+rVV10 relaxed its atoms for up to about eight steps at Γ, and r²SCAN at one other k-point lined up the sheet and the film's middle by the potentials at their atoms. The insulator's edges are medians over 6 cells of the glass alone, which PET-MAD quenched and r²SCAN relaxed. They are from PBE0 with 1/ε∞ of exact exchange, in one snapshot of PET-MAD's zero-point and 300 K vibrations. The sheet is cut from the 2H crystal, as r²SCAN+rVV10 relaxes that. Its edges are the free sheet's in HSE06, each moved as spin–orbit coupling moves r²SCAN's. The code is our DFT code, but for the crystal, the spin–orbit shifts and the glass's ε∞, which are VASP's. The optical permittivity is from r²SCAN in VASP.", "check_against_measurements": {"summary": "This method failed its check, against 20 barriers for holes by photoemission on MoS₂ and WS₂ of one or more layers. A change of insulator was 1.31 eV off (root mean square), where 0.5 was allowed and predicting no change gives 1.28. The values were 1.0 eV off, and the worst, one each of TiO₂ and ZnO, 2.5 eV. Three changes of channel on silica were 0.95 eV off, against 0.57. Six conduction edges by internal photoemission were from 0.4 eV too low to 1.4 eV too high. These figures are from before hydrogen was tethered to the anions in the melt. The channel's gap, which the barrier for electrons subtracts, is unchecked, as are the density, the permittivity and the bonds.", "properties": {}}, "caveats": ["The barriers rest on the dipoles of the film's faces, which the potential and the assumed amount of hydrogen set, and the standard errors leave that out. The potential feels no long-range field, and nothing keeps a film unpolarised. So a stack's barriers are for the film's middle, between faces whose own can differ by 2 eV. An insulator that is grown on a sheet may meet it quite differently, and its screening of the sheet's gap isn't included.", "A stack has a gap if r²SCAN gives it over 0.3 eV at its one k-point. The others are averaged in, and the mean is unsound if they are the majority.", "By our own rule, a cell is partly crystallised if its cations' strongest Bragg peak is over half a perfect crystal's. Glassy ones have 0.15 to 0.4 of it, and some lie between.", "The hybrid's gaps of these glasses can miss those of real films by about 2 eV either way. Silica's is 9.9 eV against a measured 8.9 (Afanas'ev and Stesmans, 2000).", "The quick quench leaves defects in some films, such as molecules of water, or silicon with under four anions."], "against_photoemission": "This very pair wasn't compared. In the check's SiO₂ on monolayer WS₂, the barrier for holes is 0.97 eV above one group's measured value. In the check's SiO₂ on multilayer WS₂, the insulator's conduction edge over the channel's valence edge is 0.59 eV above one group's measured value, and the barrier for holes is 0.85 eV above one group's measured value. This design may miss by another amount.", "percent_of_stacks_with_a_gap": 100.0, "channel_gap_ev": 2.09, "values": {"electron_barrier_ev": 2.799, "hole_barrier_ev": 4.501, "insulator_gap_ev": 9.39, "density_g_cm3": 2.468, "optical_permittivity": 2.275}, "standard_errors_of_sampling": {"electron_barrier_ev": 0.17, "hole_barrier_ev": 0.163, "insulator_gap_ev": 0.097, "density_g_cm3": 0.035, "optical_permittivity": 0.019}, "standard_deviation_between_stacks_ev": 0.62, "with_the_glass_edges_from": {"r2scan": {"electron_barrier_ev": 1.617, "hole_barrier_ev": 2.096}, "hse06": {"electron_barrier_ev": 1.963, "hole_barrier_ev": 2.942}, "dielectric_dependent_pbe0_at_rest": {"electron_barrier_ev": 2.948, "hole_barrier_ev": 4.684}}, "partly_crystallised_but_counted_with_the_rest": {"stacks": "0 of 16", "cells_of_the_glass": "0 of 6"}, "estimate_for_four_sheets": {"how": "No such stack was calculated. Four free sheets' edges are placed by the potentials at their outermost sheet's atoms, in the monolayer's line-up. They are from a 6×6 k-mesh, which can widen the gap by about 0.1 eV.", "electron_barrier_ev": 2.834, "hole_barrier_ev": 4.882, "channel_gap_ev": 1.674}, "definitions": "The barrier for holes is the channel's valence edge less the insulator's, and that for electrons is the insulator's conduction edge less the channel's. By our own rule, the glass's valence edge passes over one filled level for every 20 anions, which in oxides usually puts it 0.2 to 0.7 eV under the highest, and with nitrogen can put it further. Its conduction edge passes over up to as many empty levels that are spread over fewer than ten atoms.", "run_times": ["r²SCAN and HSE06 on the channel in our DFT code, 2 runs (3 to 12 atoms): 22 to 28 s each on 16 vCPUs (AMD EPYC, Intel Xeon).", "melt, quench and vibrations of the glass with PET-MAD, 6 runs (114 atoms): 2,374 to 2,482 s each on 4 vCPUs (AMD EPYC).", "r²SCAN relaxation of the glass in our DFT code, 6 runs (114 atoms): 124 to 277 s each on 16 vCPUs (AMD EPYC, Intel Xeon).", "levels of the glass in our DFT code, once with HSE06 and twice with dielectric-dependent PBE0, 6 runs (114 atoms): 188 to 464 s each on 16 vCPUs (AMD EPYC, Intel Xeon).", "melt and quench of the film with PET-MAD, 16 runs (135 atoms): 1,825 to 2,632 s each on 4 vCPUs (AMD EPYC).", "relaxation of the sheet on the film with PET-MAD and D3, 16 runs (171 atoms): 343 to 940 s each on 4 vCPUs (AMD EPYC).", "r²SCAN+rVV10 relaxation of the stack in our DFT code, 16 runs (171 atoms): 66 to 147 s each on 16 vCPUs (AMD EPYC, Intel Xeon)."]}